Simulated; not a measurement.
{"formula": "LaMnO3", "space_group": "C2/c", "property": "orbital make-up of the electronic states", "method": {"name": "r²SCAN+U (U = 1.7 eV on Mn), with Löwdin's projections of the states", "program": "our DFT code", "known_error": "In our tests on eleven compounds of Cr to Ni, VASP's U, which acts on other orbitals than our DFT code's, gave the d states 1 to 9 points more of the valence edge, in one made the lowest empty state another band's, and moved the d states' centre up by up to 0.4 eV and the anion's p down by up to 0.6 in the five where those were compared, while another choice of orbitals often changes a share by 10 to 60% of itself."}, "notes": ["Our DFT code projects the states on free atoms' orbitals, made orthogonal by Löwdin's method, and our own script averages over energy, so counts and shares are approximate.", "A shell's centre is the mean energy of the middle 80% of its filled states, over all its element's atoms, and its marks are the means around their 10% and 90% points. Its count includes its share of the bonds, so a formally empty shell has one too.", "What a shell has below the lowest energy that is counted, as in the 2s bands of N, O and F, is left out, so its count can be short.", "Energies are from the Fermi level, and states are counted down to −12 eV. A shell may have gaps between its marks, so its centre is a mean and needn't be a level. Weight in a distant band can pull a mark far out, and the centre too.", "The U lowers the filled states of the shell that it acts on and raises the empty ones, so these figures depend on its size.", "Densities of states are of both spins, and are converged to about 5%, except beside narrow peaks and in dips. Those at the Fermi level are averaged over about 0.1 eV, so beside a steep edge they take in its tail.", "The rest of the states lies in shells that aren't named, such as most elements' outer s, or in no orbital, as between the atoms. Most metals' empty p shells aren't projected on, so their neighbours' counts and shares take in part of that weight.", "The d shell of La is wide enough to take in part of the neighbours' states, so its weight in the filled states and at the Fermi level can be too high.", "The f shell of La is empty in the free atom, so its count is mixed in from other states, and its weight in the filled states and at the Fermi level depends much on the projection.", "The remaining notes are on the crystal's structure and ground state.", "r²SCAN+U can choose the wrong magnetic order, or give one to a crystal that really has none."], "caution": "The crystal's structure or ground state is in some doubt; see the notes after the results.", "structure": {"cell": {"a": 9.54, "b": 5.587, "c": 5.522, "beta": 124.76}, "sites": [["La", "4e", 0, 0.2429, 0.25], ["Mn", "4c", 0.25, 0.25, 0], ["O", "4e", 0, 0.6721, 0.25], ["O", "8f", 0.2073, -0.0017, 0.1969]], "relaxed_in": "r²SCAN+U (U = 1.7 eV on Mn)", "starting_structure": "a calculated one from the Alexandria database"}, "values": {"filled_shells": {"La 5d": {"electrons_per_atom": 1.1, "centre_eV": -4.63, "lower_mark_eV": -6.4, "upper_mark_eV": -2.7}, "La 4f": {"electrons_per_atom": 0.2, "centre_eV": -3.75, "lower_mark_eV": -5.9, "upper_mark_eV": -2.6}, "Mn 3d": {"electrons_per_atom": 4.9, "centre_eV": -4.5, "lower_mark_eV": -6.6, "upper_mark_eV": -1.6}, "O 2p": {"electrons_per_atom": 4.9, "centre_eV": -4.26, "lower_mark_eV": -6.4, "upper_mark_eV": -2.5}}, "states_at_the_fermi_level_per_eV_per_atom": 0.052, "mean_states_per_eV_per_atom_in_ranges_from_the_fermi_level": {"−1.5 to 0 eV": 0.12, "−0.3 to 0 eV": 0.092, "0 to 0.3 eV": 0.067, "0 to 1.5 eV": 0.11}, "shares_at_the_fermi_level_percent": {"Mn 3d": 49, "O 2p": 42, "La 4f": 1, "La 5d": 1, "the rest": 6}, "states_at_the_fermi_level_per_eV_per_atom_of_its_element": {"La 5d": 0.003, "La 4f": 0.003, "Mn 3d": 0.13, "O 2p": 0.037}}, "ground_state": {"method": "r²SCAN+U", "program": "our DFT code", "energy_above_hull_meV_per_atom": 0, "magnetic_order": "ferromagnetic", "kind_of_order_is_decided_in_this_method": false}, "notes_on_the_results": {"notes": ["Within 1.5 eV of the Fermi level the density of states, per eV and atom and averaged over about 0.1 eV, is highest (0.17) at +0.45 eV. It stays above half of that from +0.23 to +0.72 eV. Within 1.5 eV of the Fermi level it is lowest (0.044) at +0.05 eV.", "The remaining notes are on the crystal's structure and ground state.", "The electrons with a U may settle in several states, and this is the lowest that a search found in this cell.", "The crystal comes out as a metal with its U, which suits insulators: a U favours moments, and an order of charges or orbitals that would open a gap can be missed."]}, "run_times": {"this_property": ["Our DFT code, r²SCAN+U single point with density of states (10 atoms, 8×8×8 k-mesh, 15×15×15 k-mesh for the density of states, spin-polarised): 58 s on 16 vCPUs (AMD EPYC)."]}}